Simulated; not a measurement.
{"formula": "CaSn2Ge", "space_group": "P4/mmm", "property": "Mössbauer parameters", "of": {"nucleus": "119Sn"}, "method": {"name": "r²SCAN", "program": "dft", "known_error": "In our tests its isomer shifts missed 27 measured ones by 0.12 mm/s on average, and its splittings were typically a quarter off, and too large for tin(II)."}, "notes": ["The parameters are for atoms at rest. Velocities are for the γ ray of 23.87 keV. The splitting has the sign of eQVzz, for the excited level's tabulated quadrupole moment Q of −132 mb (Stone, IAEA, INDC(NDS)-0833, 2021).", "The isomer shift is against CaSnO₃ or SnO₂, from the density at the nucleus by a straight line that is fitted to the measured shifts of 27 sites. How well it ranks similar crystals hasn't been tested.", "Spin–orbit coupling is left out, which can move the gradients at and beside Sn. In our tests it moved some heavy elements' by next to nothing, and Bi's in Bi₂Se₃ by over half.", "The remaining notes are on the crystal's structure and ground state.", "r²SCAN puts grey tin, the reference for Sn, about 0.1 eV per atom too far below white tin, the metal (against the real difference in Mehl et al., arXiv:2010.07168). So a metal's formation energy can be about 0.1 eV too high for each Sn atom, as our fit to measured intermetallics also finds, with a wide scatter. That changes its energy above the hull only where elemental Sn is a competing phase."], "values": {"sites": {"Sn": {"isomer_shift_mm_per_s": 2.54, "quadrupole_splitting_mm_per_s": -1.08, "Vzz_1e21_V_per_m2": 12.9, "asymmetry": 0.26, "Vzz_axis": "at right angles to c"}}}, "structure": {"cell": {"a": 4.565, "c": 4.69}, "sites": [["Ca", "1a", 0, 0, 0], ["Sn", "2e", 0, 0.5, 0.5], ["Ge", "1c", 0.5, 0.5, 0]], "relaxed_in": "r²SCAN", "starting_structure": "a calculated one from the Alexandria database"}, "ground_state": {"method": "r²SCAN", "program": "dft", "energy_above_hull_meV_per_atom": 144, "magnetic_order": "none"}, "notes_on_the_results": {"notes": ["By Löwdin's projections, Sn's valence shell holds 1.53 s and 2.51 p electrons, of which the p orbital along the axis of Vzz holds 0.72 electrons, and the two across it 0.90 each on average. These counts move charge from anions to cations, so they compare only between sites with like neighbours, and to about 0.03 electron. In our tests an imbalance of under 0.2 electron followed the gradient poorly. In a few test crystals an s electron was worth about +3.6 mm/s of shift, and a p electron −0.4."]}, "run_times": {"this_property": ["r²SCAN single point with electric field gradients (4 atoms, 10,368 k-points): 23 s on 16 vCPUs (Intel Xeon).", "r²SCAN single point with electric field gradients (4 atoms, 3,888 k-points): 28 s on 4 vCPUs (Intel Xeon).", "r²SCAN single point (4 atoms, 2,178 k-points): 22 s on 4 vCPUs (AMD EPYC).", "Together these used 9.5 vCPU-minutes."]}}